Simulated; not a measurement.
{"formula": "Ce2O2Se", "space_group": "P-3m1", "property": "altermagnetism and spin splitting", "method": {"name": "r²SCAN", "program": "dft", "known_error": "Its classing of a given order agreed with a second analysis for all 137 antiferromagnets in our tests, so it is as sure as the calculated order and structure."}, "notes": ["In the calculated order, spins are opposed in all of the Ce–Ce pairs at 3.79 Å and in none at 4.03 Å. The real crystal's pattern can be another.", "The remaining notes are on the crystal's structure and ground state.", "r²SCAN leaves the 4f electron of trivalent Ce at the Fermi level, which can make an insulator a metal. A partly filled 4f shell has several states in r²SCAN, and a calculation can end in one that is up to 0.1 eV per atom above the lowest.", "Beside the open 4f shell of trivalent Ce, Eu or Yb, the gap in r²SCAN usually opens at the 4f levels, and was 4 to 8 times too narrow in our tests on five oxides.", "r²SCAN can choose the wrong magnetic order, or give one to a crystal that really has none."], "values": {"is_altermagnet": false, "largest_spin_moment_within_a_sphere_μB": 0.9}, "structure": {"cell": {"a": 4.027, "c": 7.107}, "sites": [["Ce", "2d", "1/3", "2/3", 0.2895], ["O", "2d", "1/3", "2/3", 0.6246], ["Se", "1a", 0, 0, 0]], "relaxed_in": "r²SCAN", "starting_structure": "a calculated one from the Materials Project"}, "ground_state": {"method": "r²SCAN", "program": "dft", "energy_above_hull_meV_per_atom": 0, "magnetic_order": "antiferromagnetic"}, "notes_on_the_results": {"notes": ["It isn't an altermagnet, since a translation takes one spin's atoms to the other's, which makes the two spins' bands the same at every k-point. None of the orders that were searched is one.", "The remaining notes are on the crystal's structure and ground state.", "An estimate puts this formula's other structure higher. It rests on a stored DFT result in the DFT code's r²SCAN."]}}